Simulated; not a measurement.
{"formula": "Sc2Ir5AlB2", "space_group": "P4/mbm", "property": "relaxed structure and formation energy", "method": {"name": "r²SCAN", "program": "our DFT code", "known_error": "On alloys and other crystals with few anions or none in our tests, it missed measured formation enthalpies by 0.05 eV per atom and volumes by 1.5% on average. Its competing phases and elements may have used any of our builds. Put on one zero, their energies agreed within 0.13 meV per atom in nine of ten, but about one magnetic run in fifty ended in another state."}, "notes": ["A learned potential took the relaxation's first steps, and DFT finished it. No distortion of lower symmetry was looked for, except any that an order of spins or orbitals brings, so the crystal may be unstable against one.", "The values with spin–orbit coupling rest on a further run, with no atom moved. All the others leave it out. In our tests on six compounds, our DFT code and VASP differed by 0.01 eV per atom on average in the coupling's effect on the formation energy.", "The hull is built from a list of measured and predicted phases of these elements, in the same method. Most of those were relaxed by a learned potential and then loosely by DFT, which in a few left the potential's cell as it was.", "In our tests the cohesive energies of 22 transition metals missed by 0.4 eV per atom on average, and a compound carries its elements' errors in proportion.", "A label such as Ir1 counts that element's sites, in the structure's order.", "The formation energy is relative to hcp Sc (ferromagnetic in r²SCAN, unlike the real metal; the moments lower that metal by about 40 meV per Sc atom), fcc Ir, fcc Al and α-rhombohedral B.", "Our list of phases has no other structure of this formula, so none was compared.", "The relaxed crystal is itself among the listed phases, one from the Materials Project."], "caution": "Some of these results are doubtful; see the notes after them.", "structure": {"cell": {"a": 9.396, "c": 3.002}, "sites": [["Sc", "4g", 0.1766, 0.6766, 0], ["Ir", "2c", 0, 0.5, 0.5], ["Ir", "8j", 0.0697, 0.2158, 0.5], ["Al", "2a", 0, 0, 0], ["B", "4g", 0.3753, 0.8753, 0]], "relaxed_in": "r²SCAN", "before_relaxation": {"source": "a calculated one from the Materials Project", "space_group": "P4/mbm", "cell": {"a": 9.45, "c": 3.026}, "sites": [["Sc", "4g", 0.1756, 0.6756, 0], ["Ir", "2c", 0, 0.5, 0.5], ["Ir", "8j", 0.0704, 0.2155, 0.5], ["Al", "2a", 0, 0, 0], ["B", "4g", 0.375, 0.875, 0]]}}, "values": {"formation_energy_eV_per_atom": -1.004, "energy_above_hull_meV_per_atom": 0, "cohesive_energy_eV_per_atom": 6.97, "band_gap_eV": 0.0, "states_at_fermi_level_per_eV_per_atom": 0.09, "unenhanced_sommerfeld_coefficient_mJ_per_K2_per_mol_of_atoms": 0.21, "density_g_per_cm3": 13.78, "volume_Å3_per_atom": 13.25, "magnetic_order": "none", "formation_energy_with_spin_orbit_eV_per_atom": -0.982, "band_gap_with_spin_orbit_eV": 0.0, "states_at_fermi_level_with_spin_orbit_per_eV_per_atom": 0.09, "dimensions_of_bonding": 3, "is_polar": false, "nearest_neighbours_Å": {"Ir–B": 2.18, "Ir–Al": 2.61, "Sc–B": 2.64}, "neighbours": {"Sc": "3 B (1 at 2.64 and 2 at 2.87 Å), 10 Ir (2 at 2.79, 4 at 2.84 and 4 at 2.94 Å) and 2 Sc at 3.00 Å", "Ir1": "4 B at 2.24 Å, 6 Ir (4 at 2.75 and 2 at 3.00 Å) and 4 Sc at 2.79 Å", "Ir2": "2 B at 2.18 Å (87° apart), 2 Al at 2.61 Å, 6 Ir at 2.75 to 3.01 Å and 4 Sc (2 at 2.84 and 2 at 2.94 Å)", "Al": "8 Ir at 2.61 Å and 2 Al at 3.00 Å", "B": "6 Ir (4 at 2.18 and 2 at 2.24 Å) and 3 Sc (1 at 2.64 and 2 at 2.87 Å)"}, "shortest_distances_of_other_pairs_Å": {"Sc–Al": 3.46}, "lowest_mixture_of_other_formulas": [{"formula": "Sc2Ir5B3", "space_group": "P4/mbm", "share_of_atoms": 0.4, "formation_energy_eV_per_atom": -0.839, "structure_is_from": "our own calculations"}, {"formula": "Sc3Ir5B2", "space_group": "P4/mbm", "share_of_atoms": 0.4, "formation_energy_eV_per_atom": -0.961, "structure_is_from": "the Materials Project"}, {"formula": "IrAl", "space_group": "Pm-3m", "share_of_atoms": 0.2, "formation_energy_eV_per_atom": -1.037, "structure_is_from": "the Materials Project"}], "energy_above_that_mixture_meV_per_atom": -77}, "notes_on_the_results": {"notes": ["The states at the Fermi level are averaged over about 0.1 eV. Its bands overlap so little that this average may be what gives it most of them, so they and the Sommerfeld coefficient are only rough.", "No lower state came from starting with parallel or opposed spins.", "It has no gap, as the valence and conduction bands overlap, by at least 0.08 eV.", "With spin–orbit coupling it has no gap, as the valence and conduction bands overlap by at least 0.04 eV. Without it there is none, as they overlap by at least 0.08 eV. The two overlaps come from different k-points, so a change in them needn't all be the coupling's.", "Its bands, in r²SCAN, touch or overlap only slightly, and that functional can close a real gap."]}, "run_times": {"relaxation_and_ground_state": ["The learned potential PET-MAD, first guess at the structure, which DFT may not use (20 atoms): 11 s on 4 vCPUs (AMD EPYC).", "Our DFT code, r²SCAN single point, 12 runs: from 9 s (20 atoms, 128 k-points, light settings) to 2.2 min (40 atoms, 64 k-points, spin-polarised, light settings) on 4 vCPUs, summing to 9.1 min.", "Our DFT code, r²SCAN relaxation (20 atoms, 144 k-points, 5 steps): 43 s on 4 vCPUs (Intel Xeon Platinum 8259CL).", "Our DFT code, r²SCAN single point with band energies, 4 runs (20 atoms, 162 k-points): from 14 s (bands at 9 k-points) to 1.9 min (bands at 304 k-points) on 4 vCPUs, summing to 3.3 min.", "Our DFT code, r²SCAN single point with density of states (20 atoms, 90 k-points, 720-point k-mesh for the density of states): 23 s on 4 vCPUs (Intel Xeon 6975P-C).", "Our DFT code, r²SCAN+SOC single point with density of states (20 atoms, 90 k-points, 720-point k-mesh for the density of states): 28 s on 16 vCPUs (Intel Xeon 6975P-C).", "Our DFT code, r²SCAN+SOC single point with band energies (20 atoms, 90 k-points, bands at 13 k-points): 89 s on 4 vCPUs (Intel Xeon Platinum 8488C).", "Together these used 68 vCPU-minutes."]}}